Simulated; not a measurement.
{"formula": "CuGaSeS", "space_group": "Cc", "property": "piezoelectric response", "method": {"name": "r²SCAN, from the Berry phases and stresses of strained cells, the Born charges and the vibrations at Γ, at 0 K", "program": "dft", "known_error": "In our tests of r²SCAN on three crystals like wurtzite, d₃₃ was 2 to 20% from the measured one, and a soft crystal's coefficients, or those whose electrons' and atoms' parts largely cancel, can be much further off."}, "notes": ["The coefficients are the independent ones of one domain, in Voigt's notation, with x along a and y in the plane of a and b. e is for a held strain, and d for a free crystal.", "The remaining notes are on the crystal's structure and ground state.", "r²SCAN puts Cu's and Ag's filled d levels too high, so such a compound's gap is typically 0.6 to 1.1 eV too narrow, and can close."], "values": {"largest_longitudinal_e_C_per_m2": 0.13, "largest_longitudinal_d_pC_per_N": 1.0, "largest_shear_d_pC_per_N": 1.1, "size_of_hydrostatic_d_pC_per_N": 0.9, "largest_longitudinal_g_mV_m_per_N": 10.9, "largest_thickness_coupling_k2_percent": 0.1, "largest_shear_thickness_coupling_k2_percent": 0.1, "largest_clamped_film_e31f_C_per_m2": 0.07, "largest_harvesting_figure_GPa": 0.1, "e_C_per_m2": {"e11": -0.12, "e12": -0.04, "e13": -0.05, "e15": -0.03, "e24": 0.03, "e26": 0.02, "e31": -0.01, "e32": 0.01, "e33": 0.0, "e35": 0.01}, "d_pC_per_N": {"d11": -1.0, "d12": 0.0, "d13": 0.1, "d15": -0.6, "d24": 0.6, "d26": 1.0, "d31": -0.1, "d32": 0.1, "d33": 0.0, "d35": 0.1}, "elastic_constants_GPa": {"C11": 132, "C12": 36.0, "C13": 63.0, "C22": 132, "C23": 63.4, "C33": 107, "C44": 49.3, "C55": 49.2, "C66": 22.6, "C15": -1.2, "C25": 2.2, "C35": 0.5, "C46": 0.3}}, "structure": {"cell": {"a": 7.725, "b": 7.727, "c": 6.614, "beta": 125.33}, "sites": [["Cu", "4a", 0, 0.1403, 0], ["Ga", "4a", 0.0201, 0.3806, 0.5007], ["Se", "4a", 0.1366, 0.1216, 0.7502], ["S", "4a", 0.139, 0.3764, 0.2509]], "relaxed_in": "r²SCAN", "starting_structure": "a calculated one from the Open Quantum Materials Database"}, "ground_state": {"method": "r²SCAN", "program": "dft", "energy_above_hull_meV_per_atom": 5, "magnetic_order": "none"}, "notes_on_the_results": {"notes": ["The longitudinal e is largest in size along (x, y, z) = (0.98, 0.00, 0.19), at −0.13 C/m². Of that, +0.26 comes from the electrons with the atoms held, and −0.39 from the atoms' shifts, which follow the vibration at 241 cm⁻¹ (47% Se and 44% Ga, by kinetic energy).", "A plate's most nearly longitudinal thickness vibration has a coupling k² of up to 0.1%, with the plate's normal along (x, y, z) = (0.99, 0.00, 0.16). Along it, the static permittivity with the cell held is 10.6, and the stiffness against stretching is 133 GPa. A shear thickness vibration's k² is up to 0.1%, with the normal along (x, y, z) = (−0.93, 0.00, 0.36). Its motion is along (x, y, z) = (0.42, 0.00, 0.91), with an e of 0.05 C/m² in size and a stiffness at zero field of 38.5 GPa. The static permittivity along that normal is 10.5.", "In a film that its substrate holds in the plane, the transverse coefficient e₃₁,f, which is the charge on its faces for a stretch in the plane, is up to 0.07 C/m² in size, with the film's normal along (x, y, z) = (−0.67, 0.00, 0.75). With that normal, e₃₁,f is +0.07 C/m² for a stretch along (x, y, z) = (0.75, 0.00, 0.67), against +0.03 for one across that. Of the +0.07, −0.32 comes from the electrons with the atoms held, and +0.39 from the atoms' shifts, to which the vibration at 312 cm⁻¹ (76% S and 22% Ga, by kinetic energy) gives +0.20. The harvesting figure e₃₁,f²/ε is up to 0.1 GPa, with the normal along (x, y, z) = (−0.67, 0.00, 0.75), where the film's relative permittivity is 10.8.", "In size, the largest longitudinal d is 1.0 pC/N, along (x, y, z) = (0.98, 0.00, 0.17). The largest voltage coefficient g of a plate with electrodes on its faces, which is d over the free crystal's permittivity, both along its normal, is 10.9 mV m/N, along (x, y, z) = (0.99, 0.00, 0.16). The largest shear coefficient of any cut is 1.1 pC/N in size, with the field along b, and the shear in a plane that contains the field. The hydrostatic coefficient, which is the polarisation that an equal pressure on all sides gives, is 0.9 pC/N in size."]}, "run_times": {"this_property": ["r²SCAN DFPT Γ-point phonons, permittivity and Born charges with their ground state (8 atoms, 128 k-points, further k-points of its own for the field's response): 87 s on 16 vCPUs (AMD EPYC).", "r²SCAN single point with Berry-phase polarisation, 9 runs (8 atoms, 567 k-points): 38 to 80 s each on 16 vCPUs (AMD EPYC), summing to 7.9 min.", "Together these used 2.5 vCPU-hours."]}}